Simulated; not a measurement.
{"formula": "Nb4Cr3Ru", "space_group": "Pmmm", "property": "electric field gradients and quadrupole couplings", "method": {"name": "r²SCAN", "program": "dft", "known_error": "In our tests on 74 crystals, none a known magnet or with a U, 83 quadrupole couplings lay typically 10% from the measured ones, but small ones can be far off, and in four salts with nearly degenerate d orbitals Fe's Mössbauer splittings were mostly 1.6 to 3 times too large."}, "notes": ["The gradients are for atoms at rest. Vzz is the tensor's principal value of largest size. A coupling is the size of eQVzz/h, for the isotope's tabulated quadrupole moment Q (Stone, IAEA, INDC(NDS)-0833, 2021). A site's number counts its element's sites in the structure's order.", "The gradients are those of the magnetic state, whose order, uneven filling of the orbitals or slight distortion can give a site a gradient or an asymmetry that the structure's symmetry forbids. Where it makes a site's atoms differ, the largest is given. An NQR line leaves out the hyperfine field of that order, which would split it.", "The remaining notes are on the crystal's structure and ground state.", "r²SCAN puts the magnetic metals Cr, Fe and Co too low in energy beside many of their compounds, so one that has been made can seem unstable, most of all where that element is among its competing phases.", "r²SCAN can give a metal moments that are too large, or that the real one lacks, and can choose the wrong order."], "caution": "Some of these results are doubtful; see the notes after them.", "structure": {"cell": {"a": 3.11, "b": 4.438, "c": 8.747}, "sites": [["Nb", "1a", 0, 0, 0], ["Nb", "1c", 0, 0, 0.5], ["Nb", "2r", 0, 0.5, 0.244], ["Cr", "1f", 0.5, 0.5, 0], ["Cr", "2s", 0.5, 0, 0.2503], ["Ru", "1h", 0.5, 0.5, 0.5]], "relaxed_in": "r²SCAN", "starting_structure": "a guess, made by putting other elements into a known structure and scaling its cell"}, "values": {"sites": {"Nb1": {"Vzz_1e21_V_per_m2": -1.81, "asymmetry": 0.35, "Vzz_axis": "along b", "isotope": "93Nb", "quadrupole_coupling_size_MHz": 14.0, "highest_NQR_line_MHz": 2.31}, "Nb2": {"Vzz_1e21_V_per_m2": 0.91, "asymmetry": 0.47, "Vzz_axis": "along c", "isotope": "93Nb", "quadrupole_coupling_size_MHz": 7.01, "highest_NQR_line_MHz": 1.15}, "Nb3": {"Vzz_1e21_V_per_m2": -0.68, "asymmetry": 0.91, "Vzz_axis": "along c", "isotope": "93Nb", "quadrupole_coupling_size_MHz": 5.25, "highest_NQR_line_MHz": 0.813}, "Cr1": {"Vzz_1e21_V_per_m2": -0.61, "asymmetry": 0.23, "isotope": "53Cr", "quadrupole_coupling_size_MHz": 2.2, "highest_NQR_line_MHz": 1.11}, "Cr2": {"Vzz_1e21_V_per_m2": -0.92, "asymmetry": 0.1, "isotope": "53Cr", "quadrupole_coupling_size_MHz": 3.32, "highest_NQR_line_MHz": 1.66}, "Ru": {"Vzz_1e21_V_per_m2": 4.57, "asymmetry": 0.05, "isotope": "101Ru", "quadrupole_coupling_size_MHz": 50.9, "highest_NQR_line_MHz": 15.3}}}, "ground_state": {"method": "r²SCAN", "program": "dft", "energy_above_hull_meV_per_atom": 126, "magnetic_order": "ferromagnetic"}, "notes_on_the_results": {"notes": ["At Nb2, a coarser mesh of k-points changes the gradient by 6%.", "At Nb3, a coarser mesh of k-points changes the gradient by 8%.", "By Löwdin's projections, Nb1's d orbitals hold 4.29 electrons, and dxy + dx²−y² − (dxz + dyz)/2 − dz² is +0.02, with z along the axis of Vzz; Nb2's d orbitals hold 4.23 electrons, and dxy + dx²−y² − (dxz + dyz)/2 − dz² is −0.14, with z along the axis of Vzz; Nb3's d orbitals hold 4.27 electrons, and dxy + dx²−y² − (dxz + dyz)/2 − dz² is +0.05, with z along the axis of Vzz. These counts move charge from anions to cations, so they compare only between sites with like neighbours, and to about 0.03 electron. A positive imbalance makes Vzz more positive, but uneven p orbitals, which aren't counted, often outweigh it.", "At Cr1, Cr2 and Ru, a coarser mesh of k-points may change the gradient by up to a quarter, or by 0.04 × 10²¹ V/m² where it is small.", "Where the asymmetry is near 1, Vzz's sign and axis say little."]}, "run_times": {"this_property": ["r²SCAN single point with electric field gradients, 2 runs (8 atoms, spin-polarised): 55 s (1,400 k-points) and 1.7 min (3,276 k-points) on 16 vCPUs (AMD EPYC).", "r²SCAN single point (8 atoms, 704 k-points, spin-polarised): 38 s on 16 vCPUs (AMD EPYC).", "Together these used 51 vCPU-minutes."]}}